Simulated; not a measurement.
{"formula": "Pm2GeCl2", "space_group": "R-3m", "property": "refractive index and optical absorption", "method": {"name": "r²SCAN+rVV10 by independent particles, moved to HSE06's gap, without excitons, local fields, phonons or spin–orbit coupling", "program": "our DFT code", "known_error": "We have no test with 4f electrons held in the core, and in our tests on 54 other crystals with direct gaps over 1.2 eV, it missed the refractive index measured below the gap by 3% on average."}, "notes": ["Local fields would lower the index and the absorption most for light polarised perpendicular to its layers. In our tests on four layered semiconductors, that index less the one within the layers was 0.2 to 0.6 too high, so a large birefringence may be half the real one, and a small one many times too small or of the wrong sign. The 4f electrons of Pm are held in the core, so every transition from or to them is missing, and the real crystal can absorb light below these onsets.", "The onsets share the error of HSE06's gap. In our tests on six semiconductors with 4f electrons in the core, HSE06's gap was narrower than the measured one, mostly an edge of absorption, by 0.35 eV on average and by up to 0.6.", "Coordinates of k are in the reciprocal axes of the conventional cell.", "The remaining notes are on the crystal's structure and ground state.", "Pm is calculated as trivalent, with its 4f electrons held in the core, so their moment and levels are left out. Its PAW file is pslibrary's, regenerated with an added f projector that was set by agreement with VASP."], "caution": "The crystal's structure or ground state is in some doubt; see the notes after the results.", "values": {"refractive_index_at_long_wavelengths": 3.58, "electronic_permittivity": 13.2, "refractive_index_at_589_nm": 2.1, "refractive_index_at_589_nm_by_polarisation": {"across c": 1.56, "along c": 3.17}, "birefringence_at_long_wavelengths": 1.299, "birefringence_at_589_nm": 1.611, "abbe_number": null, "onset_of_direct_absorption_at_1_per_μm_eV": 0.83, "onset_above_band_gap_eV": 0.4, "onset_of_direct_absorption_at_10_per_μm_eV": 0.86, "direct_absorption_at_589_nm_per_μm": 35, "efficiency_of_an_ideal_solar_cell_0.5_μm_thick_by_direct_absorption_percent": 8.4}, "structure": {"cell": {"a": 4.186, "c": 27.853}, "sites": [["Pm", "6c", 0, 0, 0.3933], ["Ge", "3a", 0, 0, 0], ["Cl", "6c", 0, 0, 0.217]], "relaxed_in": "r²SCAN+rVV10", "starting_structure": "a calculated one from the Alexandria database"}, "ground_state": {"method": "r²SCAN+rVV10", "program": "our DFT code", "energy_above_hull_meV_per_atom": 5, "magnetic_order_without_4f_moments": "none"}, "notes_on_the_results": {"notes": ["Every transition is moved up by 0.24 eV, which makes the least direct gap 0.83 eV, as in HSE06. The band gap in HSE06 is 0.43 eV, and without phonons nothing is absorbed between the two.", "The transition across r²SCAN+rVV10's least direct gap, at the zone-boundary point k = (0, 0.5, 1), is allowed: its Kane energy 2|p|²/m is 1.60 eV, as a mean over polarisations (2.4 across c and 0.00 along c).", "Some polarisation reaches 1 per μm at 0.83 eV, and at 1.47 eV all of them do, a spread of 0.65 eV. By axis, it is first reached at 0.83 eV across c and 1.47 eV along c.", "Up to 8 eV, the mean ε₂, smoothed by 0.1 eV, has peaks of 17 at 1.0 eV, 8.0 at 5.1 eV and 6.3 at 7.1 eV.", "Light of 589 nm lies above the direct gap, so the index there is the real part of a complex one, which we haven't tested and which can change fast with the wavelength. The mean index doesn't rise from 656 nm to 486, where it is 2.73 and 1.92, so it has no Abbe number.", "The mean indices, the absorption, its onsets and the efficiency are from n and k averaged over the three principal polarisations, whose permittivities are the eigenvalues of the complex tensor. The electronic permittivity is the mean of those eigenvalues in the static limit, and so needn't be the mean index squared. At 589 nm the three polarisations have indices of 1.56, 1.56 and 3.17, and coefficients 4πk/λ of 46, 46 and 12 per μm. Where the polarisations differ much, a real film or powder can be far from their mean, depending on its grains' size and orientation. Strong transitions at lower photon energies push at least one polarisation's ε₁ near or below zero there. Local fields and those transitions' lifetimes would move and weaken that resonance, so the values at this wavelength are only rough.", "Sunlight (AM1.5G) offers 66.8 mA/cm² above the band gap of 0.43 eV, of which a film 500 nm thick on a mirror, with no reflection at its front, absorbs 53.0 by direct transitions. With only the radiative loss of a perfect absorber with that gap, a film's efficiency would be 8.4%.", "The remaining notes are on the crystal's structure and ground state.", "The crystal lies 5 meV per atom above another structure of this formula, one from Alexandria in space group P-3m1.", "Going by its neighbours Nd and Sm, Pm is probably divalent in salts such as its diiodide, but is held trivalent here. So this crystal may really lie above a mixture that holds Pm²⁺.", "In r²SCAN+rVV10, a gap as narrow as this crystal's is often half the real one, or less."]}, "run_times": {"this_property": ["Our DFT code, HSE06 single point with band energies, 2 runs (5 atoms, 121 k-points): 30 s (bands at 3 k-points) and 1.9 min (bands at 6 k-points) on 16 vCPUs.", "Our DFT code, r²SCAN+rVV10 single point with independent-particle optics (5 atoms, 338 k-points, 169-point k-mesh for the optics, 61 bands, k·p interpolation between the k-points): 26 s on 4 vCPUs (AMD EPYC).", "Our DFT code, r²SCAN+rVV10 single point with independent-particle optics (5 atoms, 338 k-points, 1 k-point for the optics, 19 empty bands): 13 s on 4 vCPUs (AMD EPYC).", "Together these used 41 vCPU-minutes."]}}